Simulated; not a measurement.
{"formula": "Pd3Au2Zn4", "space_group": "C2/m", "property": "relaxed structure and formation energy", "method": {"name": "r²SCAN", "program": "dft", "known_error": "On alloys and other crystals with few anions or none in our tests, it missed measured formation enthalpies by 0.05 eV per atom and volumes by 1.5% on average. Its competing phases and elements may have used any of our builds. Put on one zero, their energies agreed within 0.13 meV per atom in nine of ten, but about one magnetic run in fifty ended in another state."}, "notes": ["A learned potential took the relaxation's first steps, and DFT finished it. No distortion of lower symmetry was looked for, except any that an order of spins or orbitals brings, so the crystal may be unstable against one.", "The values with spin–orbit coupling rest on a further run, with no atom moved. All the others leave it out.", "The hull is built from a list of measured and predicted phases of these elements, in the same method. Most of those were relaxed by a learned potential and then loosely by DFT, which in a few left the potential's cell as it was.", "In our tests the cohesive energies of 22 transition metals missed by 0.4 eV per atom on average, and a compound carries its elements' errors in proportion.", "The states at the Fermi level are averaged over about 0.1 eV.", "A label such as Pd1 counts that element's sites, in the structure's order.", "The formation energy is relative to fcc Pd (ferromagnetic in r²SCAN, unlike the real metal; the moments lower that metal by about 10 meV per Pd atom), fcc Au and hcp Zn.", "Our list of phases has no other structure of this formula, so none was compared."], "structure": {"cell": {"a": 8.04, "b": 4.096, "c": 8.161, "beta": 98.81}, "sites": [["Pd", "2a", 0, 0, 0], ["Pd", "4i", 0.3346, 0, 0.4234], ["Au", "4i", 0.3371, 0, 0.7817], ["Zn", "4i", 0.0073, 0, 0.3435], ["Zn", "4i", 0.3326, 0, 0.1078]], "relaxed_in": "r²SCAN", "before_relaxation": {"source": "a calculated one from the Alexandria database", "space_group": "C2/m", "cell": {"a": 8.434, "b": 4.06, "c": 8.232, "beta": 101.81}, "sites": [["Pd", "2a", 0, 0, 0], ["Pd", "4i", 0.3359, 0, 0.4266], ["Au", "4i", 0.3355, 0, 0.782], ["Zn", "4i", 0.0113, 0, 0.3455], ["Zn", "4i", 0.3344, 0, 0.1093]]}}, "values": {"formation_energy_eV_per_atom": -0.41, "energy_above_hull_meV_per_atom": 45, "cohesive_energy_eV_per_atom": 3.19, "band_gap_eV": 0.0, "states_at_fermi_level_per_eV_per_atom": 0.27, "unenhanced_sommerfeld_coefficient_mJ_per_K2_per_mol_of_atoms": 0.63, "density_g_per_cm3": 12.19, "volume_Å3_per_atom": 14.76, "magnetic_order": "none", "formation_energy_with_spin_orbit_eV_per_atom": -0.415, "band_gap_with_spin_orbit_eV": 0.0, "states_at_fermi_level_with_spin_orbit_per_eV_per_atom": 0.27, "dimensions_of_bonding": 3, "is_polar": false, "nearest_neighbours_Å": {"Pd–Zn": 2.57, "Zn–Zn": 2.57, "Au–Zn": 2.67}, "neighbours": {"Pd1": "8 Zn (4 at 2.67, 2 at 2.68 and 2 at 2.80 Å) and 4 Au at 2.89 Å [cuboctahedron]", "Pd2": "6 Zn (1 at 2.57, 3 at 2.61 and 2 at 2.95 Å), 3 Pd (1 at 2.76 and 2 at 2.85 Å) and 3 Au (2 at 2.86 and 1 at 2.92 Å)", "Au": "7 Zn at 2.67 to 2.80 Å and 5 Pd (2 at 2.86, 2 at 2.89 and 1 at 2.92 Å)", "Zn1": "3 Zn (1 at 2.57 and 2 at 3.01 Å), 6 Pd (3 at 2.61, 1 at 2.80 and 2 at 2.95 Å) and 3 Au (2 at 2.68 and 1 at 2.80 Å) [cuboctahedron]", "Zn2": "4 Pd (1 at 2.57, 2 at 2.67 and 1 at 2.68 Å), 4 Au (2 at 2.67 and 2 at 2.69 Å) and 4 Zn (2 at 2.89 and 2 at 3.01 Å)"}, "lowest_mixture_of_other_formulas": [{"formula": "PdAu2Zn2", "space_group": "I4/mmm", "share_of_atoms": 0.556, "formation_energy_eV_per_atom": -0.344, "structure_is_from": "our own calculations"}, {"formula": "PdZn", "space_group": "P4/mmm", "share_of_atoms": 0.444, "formation_energy_eV_per_atom": -0.596, "structure_is_from": "the Materials Project"}], "energy_above_that_mixture_meV_per_atom": 45}, "notes_on_the_results": {"notes": ["No lower state came from starting with parallel spins."]}, "run_times": {"relaxation_and_ground_state": ["The learned potential PET-MAD, first guess at the structure, which DFT may not use (9 atoms): 11 s on 4 vCPUs (Intel Xeon).", "r²SCAN single point, 2 runs (9 atoms): 13 s (288 k-points, light settings) and 15 s (72 k-points, spin-polarised) on 4 vCPUs (Intel Xeon).", "r²SCAN single point, 3 runs (9 atoms): from 9 s (288 k-points, spin-polarised, light settings) to 11 s (648 k-points) on 16 vCPUs (AMD EPYC), summing to 29 s.", "r²SCAN relaxation, 2 runs (9 atoms): 14 s (648 k-points, 4 steps) and 24 s (300 k-points, 9 steps) on 16 vCPUs (AMD EPYC).", "r²SCAN single point with band energies (9 atoms, 320 k-points, bands at 414 k-points): 19 s on 16 vCPUs (AMD EPYC).", "r²SCAN single point with density of states (9 atoms, 147 k-points, 1,176-point k-mesh for the density of states): 10 s on 16 vCPUs (AMD EPYC).", "r²SCAN+SOC single point with density of states (9 atoms, 147 k-points, 1,176-point k-mesh for the density of states): 40 s on 16 vCPUs (AMD EPYC).", "Together these used 39 vCPU-minutes."]}}